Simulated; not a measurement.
{"formula": "SrZrO3", "space_group": "Pm-3m", "property": "surface energy and band edges", "of": {"face": "(2 1 0)", "terminations": ["O (out of ZrO2), with Sr (out of SrO) at 0.93 Å and ZrO2 at 1.85 Å beneath it as cut", "O (out of SrO), with ZrO (out of ZrO2) at 0.93 Å and SrO at 1.85 Å beneath it as cut"]}, "method": {"name": "r²SCAN on a slab", "program": "dft"}, "notes": ["The cut isn't flat, but goes round some atoms.", "The cut breaks 26.0 Sr–O (2.93 Å) and 7.8 Zr–O (2.07 Å) bonds per nm², for the two new faces together.", "The slab's two sides differ, so its energy and stress are their means, and any pair of numbers is in the order of the terminations.", "The slab is bare and stoichiometric. A learned potential (PET-OMat) chose its cut and starting positions, from which r²SCAN relaxed it, with its middle held.", "The remaining notes are on the crystal's structure and ground state.", "The gap in r²SCAN is typically 20 to 30% too narrow, by our tests."], "caution": "Some of these results are doubtful; see the notes after them.", "values": {"mean_surface_energy_J_per_m2": null, "ionisation_energy_eV": null, "electron_affinity_eV": null}, "structure": {"cell": {"a": 4.147}, "sites": [["Sr", "1a", 0, 0, 0], ["Zr", "1b", 0.5, 0.5, 0.5], ["O", "3c", 0, 0.5, 0.5]], "relaxed_in": "r²SCAN", "starting_structure": "a calculated one from the Materials Project", "slab": {"atoms": 45, "thickness_A": 16.7, "surface_cell": {"a": 4.15, "b": 9.27, "gamma": 90.0}}}, "ground_state": {"method": "r²SCAN", "program": "dft", "energy_above_hull_meV_per_atom": 51, "magnetic_order": "none"}, "notes_on_the_results": {"notes": ["More than 3.5 Å below the face, neighbouring atoms move 0.7 Å against each other as the slab relaxes, so it may no longer be a piece of this crystal. So its figures are unreliable, and none is given as a value.", "The remaining notes are on the crystal's structure and ground state.", "The crystal lies 51 meV per atom above another structure of this formula, a measured one (COD 1528398) in space group Pnma."], "on_the_method": {"known_error": "None applies, since it gives no value."}}, "run_times": {"this_property": ["The learned potential PET-OMat, first guess at the structure, which DFT may not use (5 atoms): 10 s on 4 vCPUs (AMD EPYC).", "The learned potential PET-OMat, screening and relaxations of candidate slabs, 3 runs (at most 128 atoms): from 1.7 min (1 face) to 2.9 min (7 faces) on 16 vCPUs, summing to 6.6 min.", "r²SCAN single point, 15 runs: from 6 s (5 atoms, 150 k-points) to 66 s (35 atoms, 20 k-points, cell with vacuum) on 4 vCPUs (AMD EPYC), summing to 6.0 min.", "r²SCAN single point, 9 runs (cell with vacuum): from 16 s (30 atoms, 15 k-points) to 57 s (90 atoms, 9 k-points) on 16 vCPUs (AMD EPYC), summing to 4.3 min.", "r²SCAN relaxation in a fixed cell (20 atoms, 16 k-points, cell with vacuum, 6 steps): 23 s on 4 vCPUs (AMD EPYC).", "r²SCAN relaxation in a fixed cell, 11 runs (cell with vacuum): from 14 s (30 atoms, 16 k-points, 6 steps) to 1.7 min (90 atoms, 4 k-points, 9 steps) on 16 vCPUs (AMD EPYC), summing to 7.3 min.", "r²SCAN single point with band energies, 6 runs (cell with vacuum): from 18 s (30 atoms, 25 k-points, bands at 23 k-points) to 2.0 min (90 atoms, 9 k-points, bands at 14 k-points) on 16 vCPUs (AMD EPYC), summing to 6.3 min.", "r²SCAN single point with band energies (5 atoms, 5×5×5 k-mesh, bands at 1 k-point): 4 s on 4 vCPUs (AMD EPYC).", "HSE06 single point with band energies (5 atoms, 5×5×5 k-mesh, bands at 1 k-point): 8 s on 16 vCPUs (AMD EPYC).", "HSE06 single point, 4 runs (cell with vacuum): from 33 s (20 atoms, 9 k-points) to 93 min (60 atoms, 4 k-points) on 16 vCPUs (AMD EPYC), summing to 99 min.", "Together these used 33 vCPU-hours.", "These runs were for 6 cuts of its faces together."]}}